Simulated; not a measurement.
{"formula": "AuRhS2", "space_group": "P2/c", "property": "band gap", "method": {"name": "HSE06, without phonons or spin–orbit coupling, but for the values that name the coupling", "program": "dft", "known_error": "In our tests on 13 compounds of Ru, Rh or Os without moments, to which it gave under 2.3 eV, HSE06's gap was always wider than the measured one, by 0.35 eV on average."}, "notes": ["The change that spin–orbit coupling makes to the gap is from HSE06 made self-consistent with it.", "Coordinates of k are in the reciprocal axes of the conventional cell."], "values": {"band_gap_eV": 1.02, "gap_type": "direct", "valence_top_at": "zone-boundary point k = (0, 0.5, 0)", "conduction_bottom_at": "zone-boundary point k = (0, 0.5, 0)", "least_direct_gap_eV": 1.02, "band_gap_with_spin_orbit_eV": 0.95, "least_direct_gap_with_spin_orbit_eV": 0.95}, "structure": {"cell": {"a": 6.821, "b": 3.556, "c": 6.167, "beta": 98.24}, "sites": [["Au", "2a", 0, 0, 0], ["Rh", "2f", 0.5, 0.2481, 0.25], ["S", "4g", 0.3226, 0.2321, 0.5535]], "relaxed_in": "r²SCAN", "starting_structure": "a calculated one from the Alexandria database"}, "ground_state": {"method": "r²SCAN", "program": "dft", "energy_above_hull_meV_per_atom": 59, "band_gap_eV": 0.42, "band_gap_with_spin_orbit_eV": 0.37, "magnetic_order": "none"}, "notes_on_the_results": {"notes": ["The coupling changes the ground state's gap by at most a third, and on average narrows its direct gaps by under a third of the least one, so the bands are taken not to be inverted by it.", "The remaining notes are on the crystal's structure and ground state.", "The crystal lies 59 meV per atom above another structure of this formula, one from OQMD in space group R-3m."]}, "run_times": {"this_property": ["HSE06 single point with band energies, 2 runs (8 atoms): 21 s (96 k-points, bands at 5 k-points) and 22 s (120 k-points, bands at 4 k-points) on 16 vCPUs (Intel Xeon).", "HSE06+SOC single point (8 atoms, 96 k-points): 60 s on 16 vCPUs (AMD EPYC).", "Together these used 27 vCPU-minutes."]}}